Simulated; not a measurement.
{"reaction": "[Ir(NH₃)(H₂O)₅]³⁺ + NH₃ ⇌ [Ir(NH₃)₂(H₂O)₄]³⁺ + H₂O", "what": "Binding of NH₃, to give Ir(III) with 2 × ammonia, at a net charge of +3", "ligand": {"name": "ammonia", "as_a_neutral_molecule": "NH₃", "SMILES_without_its_movable_protons,_and_with_its_donors_numbered": "[NH3:1]"}, "about": "An equilibrium in water at 25 °C and infinite dilution, of the sort that decides what wet etches, cleans and polishes dissolve and keep in solution. A complex here has one central atom, and is given in its lowest form found, with whatever number of bound waters that has. Ions and ligands are crossed to fill series, so many of these species would really precipitate, polymerise or react further, or form too slowly to be seen, and none of that is considered.", "series": ["Binding of NH₃, to give M(III) with 2 × ammonia, at a net charge of +3", "Binding of L, with a charge of 0, to give Ir(III) with 2 × L, at a net charge of +3", "Binding of NH₃, to give Ir(III) with n × ammonia, at a net charge of +3"], "method": {"solvent": "There are two models of the water, both inside a continuum. The fuller one gives each solute 12 explicit outer waters, beyond any that are bound to its centre. The other has no outer waters. The continuum has no hydrogen bonds, and hydrates small or highly charged ions too weakly, so without outer waters a reaction that neutralises charge is often too favourable by many powers of ten.", "structures": "The learned potential OrbMol-v2, with a cheap continuum and corrections from DFT, searched the number of bound waters, the donors, the protons' places, the shape and the conformation. The lowest forms were then relaxed in B3LYP-D4 by PySCF, in C-PCM water with SMD's radii, with def2-SVP on H to F, def2-TZVP on heavier atoms (less the main groups' f functions), and diffuse functions on N, chalcogens and halogens. They were ranked by their free energy in ωB97M-V, the main method, less 8 kJ/mol for each bound water, which is our estimate of its gain from outer waters. The lowest was given outer waters, as were any close second and any likely form with one or two more bound waters, which may last only among outer ones. The lowest of those was then taken, by that method and the potential's vibrations, or by DFT's own where those were in doubt. It's used in every method. The model with no outer waters uses the form from which that cluster was begun, which needn't be its own lowest. Except under its clusters, a species is described below as it is with no outer waters.", "outer_waters": "The learned potential searched about 250 arrangements of the outer waters on that form, and B3LYP-D4 relaxed the whole of the likeliest cluster in which the solute keeps its protons and ligands. Its vibrations are from one-sided differences of DFT's forces, less the potential's estimate of their anharmonic error. A solute X has the chemical potential of X(H₂O)₁₂, less that of (H₂O)₁₂ at a twelfth of the liquid's concentration. One minimum so stands for the liquid's many arrangements. Bound waters may come off as it relaxes, which leaves more than 12 outer ones, and those further ones are subtracted at water's own chemical potential. The solute's conformation isn't searched again among the waters, so it may keep an inner hydrogen bond that they would really open. A free ligand, or an ion with only water's ligands, usually has the mean of two or three independent searches. Any CCSD(T) value with outer waters is ωB97M-V's, plus what CCSD(T) changes in the reaction without them, in which each proton is for this counted as H₃O⁺ less H₂O. There is none if a species has another form among the waters.", "free_energies": "All methods share the terms for nuclear motion: a rigid rotor with B3LYP-D4's unscaled harmonic vibrations, from differences of its forces, with Grimme's free-rotor entropy for modes under about 100 cm⁻¹. Small imaginary wavenumbers, which waters' nearly free turns often give, count as real. The terms include the spin's multiplicity and the symmetry number, which for a complex and its clusters is that of its donors on the nearest ideal polyhedron, halved if it's chiral and its ligand isn't. A linear complex has the whole molecule's, if that is larger. Other forms, conformers and orbital degeneracy aren't counted. Solutes are at 1 mol/L, and water is the pure liquid.", "energies": "Final energies are single points by PySCF, in the def2-TZVPD basis with density fitting, in SMD's continuum of water at 25 °C, with SMD18's radii for Br and I and at least 2 Å for each metal. Elements past Kr have def2's scalar-relativistic core potentials, and there is no other relativity, no spin–orbit coupling and no counterpoise correction. The second continuum is C-PCM, with 1.2 times the van der Waals radii (1.32 Å for H, and at least 2.4 Å for metals) and no surface tensions. The values in a vacuum are on the same structures. There most ions with two or more negative charges don't bind their last electrons, which only the basis holds in. CCSD(T) is a composite estimate of its basis limit in a vacuum, with ωB97M-V's solvation energy added: Hartree–Fock in quadruple zeta, MP2's correlation extrapolated from triple and quadruple zeta (both by PySCF), and Psi4's DLPNO-CCSD(T) less its local MP2 in triple zeta, with its normal cut-offs, but for a tight one on pairs and looser ones on triples. The bases are jun-cc-pV(n+d)Z for H, B to F and Al to Cl, cc-pwCVnZ for the d block, and aug-cc-pwCVnZ less its highest diffuse shell for the heavier p block, with core potentials from Cu on. The d block's outer cores and the heavier p block's d shells are correlated, and other cores are frozen. On 14 small reactions of ours, the local approximation was 0.014 eV (0.6% of their mean size) from canonical CCSD(T) on average, and at most 0.04 eV (3%), and bound every complex a little too weakly.", "water": "With outer waters, a water molecule's chemical potential is the step from (H₂O)₁₂ to (H₂O)₁₃, by the means of about 16 searches of each. Without them, it's that of one molecule in the continuum, at 55.34 mol/L.", "properties": "Charges, spins and Wiberg's bond orders are of ωB97M-V's orbitals in SMD, in intrinsic atomic orbitals that are built on the free atoms' Hartree–Fock orbitals. The frontier levels are that calculation's too, where the lowest empty one is often a diffuse state, and the dipole is about the centre of mass.", "tests": "Of 464 species that were searched again with twice the starts, 13 came out over 14 kJ/mol lower with outer waters, which is 2.5 powers of ten in a constant, and 13 as much higher. The largest fall was 25 kJ/mol. Of 925 searches of outer waters on ions that had several, 1 ended over 25 kJ/mol above their middle one, or the lower of two. Such a stray is left out, but wouldn't be noticed in a complex with a ligand, which nearly always has only one. In 189 reactions with no outer waters, ωB97M-V/def2-QZVPPD was 2.9 kJ/mol from the main method on average (4.2% of their free energies' mean size). In 189 reactions with no outer waters, ωB97M-V by Psi4 was 0.9 kJ/mol from the main method on average (1.3% of their free energies' mean size).", "runs": "The runs below include those on rival forms, whose warnings needn't apply to the forms that are used."}, "results": [{"model": "with 12 outer waters", "equation": "[Ir(NH₃)(H₂O)₅]³⁺ + NH₃ ⇌ [Ir(NH₃)₂(H₂O)₄]³⁺ + H₂O", "known_error": "Against 553 binding constants that were measured, or follow from measured constants, ωB97M-V's values with 12 outer waters were 2.5 powers of ten off on average (50% of their mean size), with a mean error of +1.8. The other methods' average misses were: PBE0-D3(BJ) 3.3, r²SCAN-D4 2.9, CCSD(T) 2.5 (on 131). Between like-charged cases that differ only in the ion or the ligand, the 2741 changes were off by 67% of their measured mean size, and 92% of the 1754 of a power of ten or more had the right sign. Within one oxidation state, the 2708 changes were off by 67% of their measured mean size, and 92% of the 1736 of a power of ten or more had the right sign. The check of ωB97M-V, whose marks were 2 powers of ten, 50% and 85%, was missed. For the 270 with a ligand that we class, like this one, as binding by one donor, the mean error was +0.3, with a standard deviation of 1.9. For the 23 with this ligand, the mean error was +1.3, with a standard deviation of 1.1. Too few have this case's charges or this ion to give an error for those.", "scatter": "Independent searches of one solute's outer waters scatter by about 6 kJ/mol, which here is a standard deviation of about 1.5 in the value.", "log₁₀ K of binding": {"ωB97M-V": 10.9, "PBE0-D3(BJ)": 11.2, "r²SCAN-D4": 10.4, "CCSD(T)": 12.0}, "agreement": "The 4 methods agree in sign, and span 1.6, or 15% of ωB97M-V's value. They share the structures and the model of the water, whose errors aren't in that spread."}, {"model": "with no outer waters", "equation": "[Ir(NH₃)(H₂O)₅]³⁺ + NH₃ ⇌ [Ir(NH₃)₂(H₂O)₄]³⁺ + H₂O", "known_error": "Against 553 binding constants that were measured, or follow from measured constants, ωB97M-V's values with no outer waters were 9.3 powers of ten off on average (185% of their mean size), with a mean error of +9.3. The other methods' average misses were: PBE0-D3(BJ) 10.0, r²SCAN-D4 10.1, LC-ωPBE-D3(BJ) 10.4, CCSD(T) 9.1 (on 188). Between like-charged cases that differ only in the ion or the ligand, the 2741 changes were off by 121% of their measured mean size, and 93% of the 1754 of a power of ten or more had the right sign. Within one oxidation state, the 2708 changes were off by 120% of their measured mean size, and 93% of the 1736 of a power of ten or more had the right sign. The check of ωB97M-V, whose marks were 2 powers of ten, 50% and 85%, was missed. For the 270 with a ligand that we class, like this one, as binding by one donor, the mean error was +6.9, with a standard deviation of 5.1. For the 23 with this ligand, the mean error was +3.0, with a standard deviation of 1.5. Too few have this case's charges or this ion to give an error for those.", "log₁₀ K of binding": {"ωB97M-V": 14.7, "PBE0-D3(BJ)": 16.0, "r²SCAN-D4": 15.3, "LC-ωPBE-D3(BJ)": 15.8, "CCSD(T)": 15.8}, "agreement": "The 5 methods agree in sign, and span 1.3, or 9% of ωB97M-V's value. They share the structures and the model of the water, whose errors aren't in that spread.", "in_another_continuum": {"ωB97M-V in C-PCM": 15.9}}], "free_energy's_parts_kJ_per_mol": {"ωB97M-V energy in a vacuum": -110.3, "ωB97M-V SMD solvation": 15.4, "B3LYP-D4 nuclear motion, with spin and symmetry": 11.2, "total with no outer waters": -83.7, "ωB97M-V change to the model with outer waters": 21.7, "total with 12 outer waters": -62.0}, "species": [{"species": "[Ir(NH₃)(H₂O)₅]³⁺", "spin": "singlet", "spins_tried": ["singlet"], "coordination_number": 6, "shape": "octahedral", "opposite_each_other": ["H₂O and H₂O", "H₂O and H₂O", "H₂O and NH₃"], "bonds_to_the_centre": [{"donor": "NH₃", "B3LYP-D4_lengths_Å": [2.052], "ωB97M-V_bond_orders": [0.55]}, {"donor": "H₂O", "B3LYP-D4_lengths_Å": [2.064, 2.064, 2.065, 2.065, 2.105], "ωB97M-V_bond_orders": [0.39, 0.39, 0.39, 0.39, 0.31]}], "ωB97M-V_charges_e": {"Ir": 1.35, "NH₃": 0.38, "H₂O, on average": 0.25}, "most_positive_proton": {"on": "O", "ωB97M-V_charge_e": 0.458, "B3LYP-D4_bond_length_Å": 0.976}, "ωB97M-V_levels_eV": {"highest filled": -10.516, "lowest empty": 0.258}, "ωB97M-V_dipole_D": 3.76, "ωB97M-V_SMD_solvation_energy_kJ_per_mol": -1964.8, "CCSD_T1_diagnostic": 0.0138, "B3LYP-D4_zero_point_energy_kJ_per_mol": 448.5, "symmetry_number": 4, "searched": {"relaxations by the learned potential": 264, "constitutions ranked by DFT": 4, "forms that DFT began to relax": 5}, "its_clusters_with_outer_waters": [{"hydrogen_bonds_given_to_the_outer_waters": 12, "hydrogen_bonds_taken_from_them": 2, "ωB97M-V_charge_on_them_e": 0.88, "B3LYP-D4_bonds_to_the_centre_Å": {"NH₃": [2.059], "H₂O": [2.059, 2.066, 2.074, 2.081, 2.117]}, "ωB97M-V_chemical_potential_less_that_with_no_outer_waters_kJ_per_mol": -84.8}]}, {"species": "NH₃", "spin": "singlet", "most_positive_proton": {"on": "N", "ωB97M-V_charge_e": 0.304, "B3LYP-D4_bond_length_Å": 1.023}, "ωB97M-V_most_negative_donor's_charge_e": -0.91, "ωB97M-V_levels_eV": {"highest filled": -10.225, "lowest empty": 1.528}, "ωB97M-V_dipole_D": 2.06, "ωB97M-V_SMD_solvation_energy_kJ_per_mol": -13.8, "CCSD_T1_diagnostic": 0.0081, "B3LYP-D4_zero_point_energy_kJ_per_mol": 88.7, "symmetry_number": 3, "searched": {"relaxations by the learned potential": 88, "constitutions ranked by DFT": 1, "forms that DFT began to relax": 1}, "its_clusters_with_outer_waters": [{"hydrogen_bonds_given_to_the_outer_waters": 0, "hydrogen_bonds_taken_from_them": 1, "ωB97M-V_charge_on_them_e": -0.11, "ωB97M-V_chemical_potential_less_that_with_no_outer_waters_kJ_per_mol": 13.4}, {"hydrogen_bonds_given_to_the_outer_waters": 0, "hydrogen_bonds_taken_from_them": 1, "ωB97M-V_charge_on_them_e": -0.12, "ωB97M-V_chemical_potential_less_that_with_no_outer_waters_kJ_per_mol": 7.4}, {"hydrogen_bonds_given_to_the_outer_waters": 1, "hydrogen_bonds_taken_from_them": 1, "ωB97M-V_charge_on_them_e": -0.1, "ωB97M-V_chemical_potential_less_that_with_no_outer_waters_kJ_per_mol": 12.0}]}, {"species": "[Ir(NH₃)₂(H₂O)₄]³⁺", "spin": "singlet", "spins_tried": ["singlet"], "coordination_number": 6, "shape": "octahedral", "opposite_each_other": ["H₂O and H₂O", "H₂O and NH₃", "H₂O and NH₃"], "bonds_to_the_centre": [{"donor": "NH₃", "B3LYP-D4_lengths_Å": [2.055, 2.055], "ωB97M-V_bond_orders": [0.54, 0.54]}, {"donor": "H₂O", "B3LYP-D4_lengths_Å": [2.069, 2.07, 2.11, 2.111], "ωB97M-V_bond_orders": [0.38, 0.38, 0.31, 0.31]}], "ωB97M-V_charges_e": {"Ir": 1.3, "NH₃, on average": 0.37, "H₂O, on average": 0.24}, "most_positive_proton": {"on": "O", "ωB97M-V_charge_e": 0.457, "B3LYP-D4_bond_length_Å": 0.975}, "ωB97M-V_levels_eV": {"highest filled": -10.366, "lowest empty": 0.301}, "ωB97M-V_dipole_D": 3.75, "ωB97M-V_SMD_solvation_energy_kJ_per_mol": -1932.4, "CCSD_T1_diagnostic": 0.0137, "B3LYP-D4_zero_point_energy_kJ_per_mol": 483.7, "symmetry_number": 2, "searched": {"relaxations by the learned potential": 352, "constitutions ranked by DFT": 5, "forms that DFT began to relax": 7}, "B3LYP-D4_harmonic_wavenumbers_cm⁻¹": "28 61 83 99 142 151 164 171 188 200 208 219 227 230 239 434 444 467 500 533 545 614 631 664 684 787 794 831 842 850 854 858 910 1340 1349 1581 1582 1584 1588 1602 1613 1618 1626 3416 3418 3515 3516 3519 3520 3683 3689 3703 3706 3752 3754 3771 3774", "B3LYP-D4_atoms_Å": "Ir 0.000 0.000 0.000; N 0.137 -0.625 1.953; H -0.711 -0.410 2.489; H 0.280 -1.640 2.023; H 0.921 -0.182 2.445; N -0.381 1.920 0.624; H -0.514 2.550 -0.176; H 0.387 2.310 1.183; H -1.230 1.984 1.197; O 0.335 -1.978 -0.657; O -0.137 0.675 -1.994; O -2.030 -0.398 0.052; O 2.028 0.411 0.025; H 0.307 -2.066 -1.627; H 2.581 -0.364 -0.190; H -2.539 0.054 -0.647; H -0.922 0.344 -2.467; H -2.235 -1.347 -0.041; H 1.189 -2.359 -0.382; H 0.628 0.426 -2.543; H 2.294 1.109 -0.603", "its_clusters_with_outer_waters": [{"hydrogen_bonds_given_to_the_outer_waters": 10, "hydrogen_bonds_taken_from_them": 3, "ωB97M-V_charge_on_them_e": 0.7, "B3LYP-D4_bonds_to_the_centre_Å": {"NH₃": [2.061, 2.061], "H₂O": [2.064, 2.084, 2.108, 2.108]}, "ωB97M-V_chemical_potential_less_that_with_no_outer_waters_kJ_per_mol": -61.3}], "the_first_cluster's_B3LYP-D4_atoms_Å": "Ir 0.000 0.000 0.000; N 0.509 -0.912 1.777; H -0.200 -0.761 2.504; H 0.615 -1.926 1.665; H 1.399 -0.561 2.146; N -0.423 1.766 0.976; H -0.911 2.431 0.367; H 0.428 2.235 1.301; H -1.021 1.609 1.798; O 0.448 -1.832 -0.942; O -0.519 0.962 -1.802; O -1.975 -0.608 0.273; O 1.967 0.606 -0.158; H 0.149 -1.943 -1.895; H 2.549 -0.163 -0.398; H -2.554 -0.230 -0.441; H -1.459 0.760 -2.049; H -2.052 -1.608 0.162; H 1.431 -1.972 -0.938; H 0.056 0.678 -2.585; H 2.157 1.359 -0.805; O -2.021 -3.163 -0.242; H -1.060 -3.267 -0.360; H -2.313 -3.845 0.416; O -3.081 0.210 -2.011; H -3.201 -0.695 -2.394; H -3.875 0.725 -2.219; O 3.731 -2.850 1.768; H 3.084 -3.514 2.053; H 3.746 -2.200 2.489; O 3.107 -1.760 -0.631; H 3.382 -2.175 0.227; H 3.793 -1.973 -1.282; O 2.502 2.585 -1.776; H 1.669 3.117 -1.843; H 3.158 3.177 -1.377; O 0.869 0.162 -3.860; H 1.812 0.072 -3.652; H 0.508 -0.758 -3.851; O 0.598 -4.661 -4.302; H 0.717 -5.297 -3.579; H 1.470 -4.609 -4.726; O -0.325 -2.233 -3.431; H -1.303 -2.316 -3.342; H 0.006 -3.109 -3.745; O -2.943 -4.995 1.536; H -2.400 -5.797 1.607; H -2.989 -4.653 2.443; O -2.972 -2.396 -2.716; H -2.775 -2.808 -1.841; H -3.648 -2.949 -3.136; O -2.148 0.237 2.959; H -2.415 -0.126 2.091; H -2.962 0.289 3.482; O 0.019 3.704 -1.856; H -0.246 4.110 -2.696; H -0.335 2.788 -1.888"}], "run_times": ["a search by a learned potential (OrbMol-v2, with a cheap continuum), with single points by B3LYP-D4 in C-PCM water in PySCF, 4 runs (3 to 21 atoms): 18 to 174 s each on 8 vCPUs (AMD EPYC, Intel Xeon).", "relaxation of the likeliest forms by B3LYP-D4 in C-PCM water, in PySCF, 3 runs (20 to 21 atoms): 191 to 714 s each on 8 vCPUs (AMD EPYC, Intel Xeon).", "a search by a learned potential (OrbMol-v2, with a cheap continuum), with single points and forces by B3LYP-D4 in C-PCM water in PySCF, 2 runs (20 to 21 atoms): 176 to 216 s each on 8 vCPUs (AMD EPYC).", "relaxation of the likeliest forms by B3LYP-D4 in C-PCM water, in PySCF, 2 runs (3 to 4 atoms): 17 to 23 s each on 4 vCPUs (AMD EPYC).", "vibrations by B3LYP-D4 in C-PCM water, in PySCF, 2 runs (3 to 4 atoms): 5 to 7 s each on 4 vCPUs (AMD EPYC).", "def2-TZVPD single points in PySCF, in four functionals in SMD water, and in ωB97M-V also in C-PCM and a vacuum, 9 runs (3 to 21 atoms): 11 to 510 s each on 4 vCPUs (AMD EPYC, Intel Xeon).", "vibrations by B3LYP-D4 in C-PCM water, in PySCF, 3 runs (20 to 21 atoms): 302 to 395 s each on 16 vCPUs (AMD EPYC, Intel Xeon).", "a search of outer waters by a learned potential (OrbMol-v2, with a cheap continuum), 5 runs (40 to 57 atoms): 514 to 931 s each on 32 vCPUs (AMD EPYC).", "relaxation with outer waters by B3LYP-D4 in C-PCM water, in PySCF, 5 runs (40 to 57 atoms): 252 to 1,450 s each on 16 vCPUs (AMD EPYC).", "vibrations with outer waters by B3LYP-D4 in C-PCM water, in PySCF, 7 runs (40 to 57 atoms): 763 to 2,796 s each on 32 vCPUs (AMD EPYC).", "def2-TZVPD single points in PySCF, in three functionals in SMD water, 2 runs (56 to 57 atoms): 1,085 to 1,197 s each on 16 vCPUs (AMD EPYC).", "def2-TZVPD single points in PySCF, in three functionals in SMD water, 3 runs (40 atoms): 663 to 699 s each on 8 vCPUs (AMD EPYC)."]}